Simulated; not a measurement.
{"formula": "ScNbZn17", "space_group": "R3m", "property": "relaxed structure and formation energy", "method": {"name": "r²SCAN", "program": "dft", "known_error": "On alloys and other crystals with few anions or none in our tests, it missed measured formation enthalpies by 0.05 eV per atom and volumes by 1.5% on average. Its competing phases and elements may have used any of our builds. Put on one zero, their energies agreed within 0.13 meV per atom in nine of ten, but about one magnetic run in fifty ended in another state."}, "notes": ["A learned potential took the relaxation's first steps, and DFT finished it. No distortion of lower symmetry was looked for, except any that an order of spins or orbitals brings, so the crystal may be unstable against one.", "The hull is built from a list of measured and predicted phases of these elements, in the same method. Most of those were relaxed by a learned potential and then loosely by DFT, which in a few left the potential's cell as it was.", "In our tests the cohesive energies of 22 transition metals missed by 0.4 eV per atom on average, and a compound carries its elements' errors in proportion.", "The states at the Fermi level are averaged over about 0.1 eV.", "A label such as Zn1 counts that element's sites, in the structure's order.", "The formation energy is relative to hcp Sc (ferromagnetic in r²SCAN, unlike the real metal; the moments lower that metal by about 40 meV per Sc atom), bcc Nb and hcp Zn.", "Our list of phases has no other structure of this formula, so none was compared."], "structure": {"cell": {"a": 8.667, "c": 12.765}, "sites": [["Sc", "3a", 0, 0, -0.0021], ["Nb", "3a", 0, 0, 0.3355], ["Zn", "3a", 0, 0, 0.5591], ["Zn", "3a", 0, 0, 0.7606], ["Zn", "9b", 0.1676, 0.8324, 0.1464], ["Zn", "9b", 0.1722, 0.8278, 0.4998], ["Zn", "9b", 0.1801, 0.8199, 0.845], ["Zn", "18c", 0.03, 0.3606, 0.3308]], "relaxed_in": "r²SCAN", "before_relaxation": {"source": "a calculated one from the Alexandria database", "space_group": "R3m", "cell": {"a": 8.801, "c": 12.937}, "sites": [["Sc", "3a", 0, 0, 0], ["Nb", "3a", 0, 0, 0.3348], ["Zn", "3a", 0, 0, 0.5583], ["Zn", "3a", 0, 0, 0.7594], ["Zn", "9b", 0.1715, 0.8285, 0.1448], ["Zn", "9b", 0.1765, 0.8235, 0.5021], ["Zn", "9b", 0.1864, 0.8136, 0.8467], ["Zn", "18c", 0.0309, 0.3613, 0.3316]]}}, "values": {"formation_energy_eV_per_atom": -0.109, "energy_above_hull_meV_per_atom": 46, "cohesive_energy_eV_per_atom": 1.98, "band_gap_eV": 0.0, "states_at_fermi_level_per_eV_per_atom": 0.26, "unenhanced_sommerfeld_coefficient_mJ_per_K2_per_mol_of_atoms": 0.61, "density_g_per_cm3": 7.5, "volume_Å3_per_atom": 14.57, "magnetic_order": "none", "dimensions_of_bonding": 3, "is_polar": true, "nearest_neighbours_Å": {"Zn–Zn": 2.45, "Nb–Zn": 2.85, "Sc–Zn": 3.03}, "neighbours": {"Sc": "19 Zn at 3.03 to 3.33 Å", "Nb": "16 Zn at 2.85 to 3.33 Å", "Zn1": "13 Zn (1 at 2.57, 6 at 2.69 and 6 at 2.96 Å) and 1 Nb at 2.85 Å", "Zn2": "13 Zn (1 at 2.57, 3 at 2.59 and 9 at 2.91 Å) and 1 Sc at 3.03 Å", "Zn3": "9 Zn at 2.45 to 2.70 Å, 1 Nb at 3.10 Å and 1 Sc at 3.15 Å", "Zn4": "10 Zn at 2.51 to 2.69 Å, 1 Sc at 3.20 Å and 1 Nb at 3.33 Å [icosahedron]", "Zn5": "9 Zn at 2.45 to 2.91 Å, 1 Nb at 3.05 Å and 2 Sc at 3.26 and 3.33 Å [distorted icosahedron]", "Zn6": "10 Zn at 2.51 to 2.96 Å, 1 Nb at 3.00 Å and 1 Sc at 3.04 Å"}, "lowest_mixture_of_other_formulas": [{"formula": "ScZn12", "space_group": "I4/mmm", "share_of_atoms": 0.684, "formation_energy_eV_per_atom": -0.163, "structure_is_from": "the Materials Project"}, {"formula": "NbZn3", "space_group": "Pm-3m", "share_of_atoms": 0.178, "formation_energy_eV_per_atom": -0.203, "structure_is_from": "the Materials Project"}, {"formula": "NbZn16", "space_group": "Cmcm", "share_of_atoms": 0.138, "formation_energy_eV_per_atom": -0.055, "structure_is_from": "the Materials Project"}], "energy_above_that_mixture_meV_per_atom": 46}, "notes_on_the_results": {"notes": ["No lower state came from starting with parallel or opposed spins."]}, "run_times": {"relaxation_and_ground_state": ["The learned potential PET-MAD, first guess at the structure, which DFT may not use (19 atoms): 16 s on 4 vCPUs (AMD EPYC).", "r²SCAN single point, 6 runs (19 atoms): from 23 s (112 k-points, light settings) to 75 s (112 k-points, spin-polarised, light settings) on 4 vCPUs (Intel Xeon), summing to 4.6 min.", "r²SCAN single point, 3 runs: from 12 s (19 atoms, 400 k-points) to 62 s (38 atoms, 64 k-points, spin-polarised, light settings) on 16 vCPUs, summing to 2.0 min.", "r²SCAN relaxation (19 atoms, 175 k-points, 5 steps): 20 s on 16 vCPUs (AMD EPYC).", "r²SCAN single point with band energies (19 atoms, 175 k-points, bands at 98 k-points): 18 s on 16 vCPUs (AMD EPYC).", "Together these used 61 vCPU-minutes."]}}